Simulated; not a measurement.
{"film": "amorphous In–Ga oxide (In:Ga = 2:1)", "defect": "one added H", "method": "Plane-wave PAW DFT in VASP 6.6.1, with the potentials In_d, Ga_d_GW, Zn, O and H, at 450 eV, in a periodic amorphous cell of about 72 metal atoms, made self-consistent at the one k-point (¼, ¼, ¼). Each run begins with a rough one in PBEsol, which in a charged cell gives a BRMIX warning, as it starts from neutral atoms. Every run is a single point at a structure that r²SCAN relaxed in our DFT code, in a cell that a learned potential had quenched. A defect's structure is a minimum from a search about one site. It needn't be the lowest there, nor its charge the stable one. The cell has one defect for about 100 O, and a uniform background cancels any charge. Its O are matched to the perfect film's by the least movement, which also names any vacant site, and a distance from the defect is from the nearest of that site and its H. r²SCAN and LAK are meta-GGAs, and HSE06 is a screened hybrid. A shift is a core electron's binding energy, as XPS sees it, less its element's mean in the perfect cell. An initial-state shift has no hole, and is that of the depth of r²SCAN's 1s level, for the metals too. A shift with the hole comes from the cost in total energy of taking an electron from one atom's O 1s, In 3d, Ga 2p or Zn 2p shell and out of the cell, while the valence electrons relax, without spin, and the atoms and the other core electrons are held. That cost less the 1s level's depth is set against its mean over eight O, or two atoms of that metal, drawn at random from the perfect cell, and the difference is added to the initial-state shift. A defect's cell is aligned with the perfect one on the levels of the half of the atoms that lie furthest from the defect. The atoms described are any hydroxyl's O, the nearest metal to any H on metal and, where electrons are trapped, the nearby metal or pair of metals whose spheres gain most s electrons in r²SCAN. Beside an H, those must also match the metals that hold the electrons in our DFT code. If that leaves no O or no metal, the most changed one is added, which is that within 4 Å whose 1s level the defect moves most, up or down. In, Ga and Zn count as bonded to O within 2.65, 2.35 and 2.5 Å, and to H within 2.45, 2.2 and 2.25, and H to O within 1.3.", "film's_making": "The film is modelled by 8 cubic, periodic and stoichiometric cells of 180 atoms, with no surface and no hydrogen of their own. A learned potential cooled each from a melt, at 10 K/ps from 1,900 to 700 K, at no pressure. r²SCAN relaxed the cells to zero pressure, though a cube keeps a shear stress of about 1 GPa, and aged them: it put a vacancy (neutral, and +2) or a proton at each O, or a hydride beside each metal atom, relaxed, undid that and relaxed again, and kept any form that was over 0.04 eV lower with no O–O or metal–metal bond. A wider search can still find lower ones. A sputtered or ALD film isn't made so, and its structure may differ.", "known_errors": "An initial-state shift can have the wrong sign beside a defect: in our first 450 or so defects, r²SCAN's hole added 0.4 to 1.0 eV at a hydroxyl, and took 0.3 to 1.0 eV from a metal with trapped electrons, 0.2 ± 0.1 from a hydride's metal and 0.1 ± 0.2 from an O beside a vacancy. Beside a charged defect that was alone, with no free carriers, the shifts would be roughly 0.2 eV higher for each positive charge and lower for each negative one, which can be 100% of them, and that isn't added. The few drawn atoms leave the zero of the shifts with a hole unsure by about 0.04 eV, or 8% of a shift of 0.5 eV. In five defects' cells, a cutoff of 600 eV or four k-points moved r²SCAN's shifts by at most 0.01 eV, or 2% of their mean size. Between gases, such shifts were within about 5% of those of PySCF with all electrons, though each metal had only two or three gases. No larger cell was tried, and no second code has repeated a film.", "lab_check": "Against hydroxyls' measured O 1s shifts in eight crystalline hydroxides and oxyhydroxides, r²SCAN's were 14% (0.16 eV) off on average, mostly too small, which passes our bar of 25%. LAK's and HSE06's were 12% off. In amorphous InGaZnO₄, ZnGa₂O₄ and ZnAl₂O₄, seven separations of O 1s from a metal's line, less the same in that metal's own oxide, were 92% (0.23 eV) off in r²SCAN, which misses that bar, though the sources themselves scatter by 0.1 to 0.3 eV. The shifts of metal–metal bonds in GaSe and InSe had the right sign and were 33% too small, but are too few for a test. No shift at a vacancy or a hydride was checked.", "series": "XPS shifts: added H atoms in amorphous In–Ga oxide (In:Ga = 2:1)", "cell": {"name": "cell 3, site 146", "atoms_with_no_defect": "In48 Ga24 O108", "side_Å": 13.19, "film's_density_g/cm³": 6.44}, "charge": "+1", "hydrogen_is": "a hydroxyl", "atoms_within_4_Å_of_the_defect_or_described_below,_by_their_numbers_in_this_cell,_xyz_in_Å": "H 180: 0.00 0.00 0.00; O 90: -0.90 -0.16 -0.34; O 86: 1.89 -0.59 0.41; O 89: -0.61 0.50 2.39; Ga 64: -1.97 -0.47 1.61; In 8: -1.19 -2.28 -0.79; In 47: 2.01 -0.93 -1.67; In 42: -2.20 1.62 -0.80; O 131: 1.57 2.28 0.81; O 72: -0.86 -2.27 1.65; O 79: 0.89 -2.67 -0.95; O 99: 1.95 1.15 -2.00; Ga 52: 2.75 0.88 1.07; In 21: 0.79 2.78 -1.18; In 41: 1.40 -2.52 1.26; O 170: -0.75 1.89 -2.41; O 146: -1.01 3.02 0.29; O 176: -2.99 1.04 1.10; O 144: -2.96 -1.70 0.35; In 0: -0.26 2.58 2.29; In 7: 0.74 -0.27 3.74; O 109: 2.71 0.43 2.85", "atoms": [{"line": "O 1s of atom 90", "is": "a hydroxyl's O", "neighbours_(and_how_many_O_each_metal_has)": "In at 2.18 Å (6 O), Ga at 2.24 Å (6 O), In at 2.25 Å (6 O); H at 0.979 Å", "from_the_defect_Å": 0.98, "in_the_perfect_film": "Ga at 2.01 Å (6 O), In at 2.07 Å (6 O), In at 2.11 Å (6 O)", "moved_from_there_Å": 0.14, "initial-state_shift_in_r²SCAN_eV": 1.06, "of_which_the_change_from_the_perfect_film_eV": 1.6, "shift_with_the_hole_eV": {"r²SCAN": 1.82, "LAK": 2.0, "HSE06": 1.84}}, {"line": "Ga 2p of atom 64", "is": "the most changed metal within 4 Å", "neighbours": "O at 1.84, 1.89, 1.99, 2.02, 2.11 and 2.24 Å; nearest metal Ga at 2.90 Å", "from_the_defect_Å": 2.59, "in_the_perfect_film": "O at 1.85, 1.91, 2.01, 2.06, 2.11 and 2.13 Å; nearest metal Ga at 2.95 Å", "moved_from_there_Å": 0.19, "initial-state_shift_in_r²SCAN_eV": 0.11, "of_which_the_change_from_the_perfect_film_eV": 0.41, "shift_with_the_hole_eV": {"r²SCAN": 0.17, "LAK": 0.2, "HSE06": 0.19}}], "other_atoms_within_4_Å": {"columns": "the atom (and its neighbours), its distance from the defect in Å, its initial-state shift in r²SCAN, and the change in that from the perfect film, in eV", "rows": ["O 86 (In2Ga) 2.02 0.06 0.34", "O 89 (In2Ga) 2.52 -0.07 0.19", "In 8 (6 O) 2.69 0.47 0.29", "In 47 (5 O) 2.77 -0.15 0.16", "In 42 (6 O) 2.84 -0.07 0.36", "O 131 (In3Ga) 2.89 0.18 0.03", "O 72 (In3Ga2) 2.93 0.27 0.15", "O 79 (In5) 2.97 0.23 0.09", "O 99 (In2Ga) 3.02 -0.01 0.04", "Ga 52 (4 O) 3.08 0.10 0.10", "In 21 (6 O) 3.12 0.43 0.11", "In 41 (6 O) 3.15 0.31 0.11", "O 170 (In4) 3.15 0.38 0.05", "O 146 (In4) 3.20 0.04 0.08", "O 176 (InGa2) 3.35 -0.27 0.31", "O 144 (In2Ga2) 3.43 0.48 0.29", "In 0 (6 O) 3.46 0.11 0.07", "In 7 (5 O) 3.82 0.59 0.07", "O 109 (InGa2) 3.96 -0.07 0.06"]}, "initial-state_shifts_in_r²SCAN_of_the_cell's_107_O_other_than_a_hydroxyl's": {"mean_change_from_the_perfect_film_of_the_11_within_4_Å_eV": 0.15, "greatest_eV": {"here": 1.22, "at_the_same_sites_in_the_perfect_film": 1.18}, "number_over_+0.8_eV": {"here": 4, "at_the_same_sites_in_the_perfect_film": 4}}, "rough_addition_to_the_shifts_beside_the_defect_if_it_were_alone,_with_no_background_or_free_carriers,_as_a_point_charge_in_the_film's_calculated_static_permittivity_eV": 0.17, "mean_seconds_for_one_hole_on_16_vCPUs,_with_the_last_two_starting_from_r²SCAN's_orbitals": {"the start in PBEsol": 280, "r²SCAN": 458, "LAK": 642, "HSE06": 2658}, "run_times": ["r²SCAN ground state, with core levels and field gradients, in VASP, 2 runs (180 to 181 atoms): 1,094 to 1,109 s each on 16 vCPUs (AMD EPYC, Intel Xeon).", "single points with a core hole in r²SCAN, then LAK, then HSE06, in VASP, 2 runs (181 atoms): 3,745 to 4,335 s each on 16 vCPUs (AMD EPYC).", "LAK ground state, with core levels and field gradients, in VASP (181 atoms): 1,078 s on 16 vCPUs (AMD EPYC).", "HSE06 ground state, with core levels and field gradients, in VASP (181 atoms): 4,152 s on 16 vCPUs (AMD EPYC)."]}